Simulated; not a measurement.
{"formula": "EuWO4", "space_group": "I4_1/a", "property": "cell", "units": {"volume": "Å³ per atom", "a": "Å", "c": "Å"}, "notes": ["A calculated cell leaves out zero-point and thermal expansion, unless its method names them.", "The starting structure is a calculated one from the Open Quantum Materials Database, with 12 atoms in the primitive cell.", "The ground states with a U are in PBE+U (U = 6.2 eV on W).", "Each ground state has the lowest of a few collinear magnetic orders, which needn't be the real crystal's.", "A method without structure_from relaxed the crystal itself. Its time sums all of its runs on this crystal, with any search of magnetic orders. A method with structure_from starts from that ground state, whose runs its time leaves out, and so does one with relaxed_again_from, which then relaxes the crystal by its own method. Runs on elements and free atoms, which many crystals share, are mostly left out too. Machines differ, so like runs' times can differ severalfold. K-points are counted before symmetry."], "notes_on_several_methods": [{"methods": ["r²SCAN", "r²SCAN+D3", "r²SCAN+D4", "r²SCAN+rVV10"], "note": "r²SCAN can make the volume of a compound of divalent Eu 5% too small. It also binds trivalent Eu too weakly, by about 0.6 eV for each Eu atom beyond its usual error, in our test against measurement."}], "caution": "Some of these results are doubtful; see the notes after them.", "calculated": {"the local density approximation": [{"method": "LDA", "program": "dft", "values": {"volume": 13.02, "a": 5.262, "c": 11.286}, "magnetic_order": "antiferromagnetic", "vCPU_hours": 0.71, "longest_run": "LDA single point with band energies (12 atoms, 245 k-points, bands at 17 k-points, spin-polarised): 70 s on 4 vCPUs (Intel Xeon)"}], "GGAs": [{"method": "BLYP", "program": "dft", "values": {"volume": 15.22, "a": 5.495, "c": 12.097}, "magnetic_order": "ferromagnetic", "vCPU_hours": 0.66, "longest_run": "BLYP single point (24 atoms, 32 k-points, spin-polarised, light settings): 67 s on 4 vCPUs (Intel Xeon)"}, {"method": "PBE", "program": "dft", "values": {"volume": 14.59, "a": 5.426, "c": 11.894}, "magnetic_order": "ferromagnetic", "vCPU_hours": 0.92, "longest_run": "PBE single point (48 atoms, 108 k-points, spin-polarised): 64 s on 16 vCPUs (AMD EPYC)"}, {"method": "PBEsol", "program": "dft", "notes": ["PBEsol puts Eu's filled 4f levels too high, which narrows the gap of a compound of divalent Eu or closes it, and its volume can be 10% too small."], "values": {"volume": 13.67, "a": 5.33, "c": 11.549}, "magnetic_order": "ferromagnetic", "vCPU_hours": 1.1, "longest_run": "PBEsol single point (48 atoms, 108 k-points, spin-polarised): 1.7 min on 16 vCPUs (AMD EPYC)"}, {"method": "revPBE", "program": "dft", "values": {"volume": 15.27, "a": 5.494, "c": 12.143}, "magnetic_order": "ferromagnetic", "vCPU_hours": 0.71, "longest_run": "revPBE single point (12 atoms, 256 k-points, spin-polarised): 59 s on 4 vCPUs (Intel Xeon)"}, {"method": "RPBE", "program": "dft", "values": {"volume": 15.53, "a": 5.519, "c": 12.235}, "magnetic_order": "ferromagnetic", "vCPU_hours": 0.69, "longest_run": "RPBE single point with band energies (12 atoms, 200 k-points, bands at 18 k-points, spin-polarised): 52 s on 4 vCPUs (Intel Xeon)"}], "GGAs with dispersion forces": [{"method": "PBE+D3", "program": "dft", "caution": "Some of these results are doubtful; see the notes after them.", "values": {"volume": 14.13, "a": 5.377, "c": 11.733}, "magnetic_order": "ferromagnetic", "vCPU_hours": 1.2, "longest_run": "PBE+D3 single point (48 atoms, 64 k-points, spin-polarised): 80 s on 16 vCPUs (AMD EPYC)"}, {"method": "revPBE+D3", "program": "dft", "caution": "Some of these results are doubtful; see the notes after them.", "values": {"volume": 14.3, "a": 5.392, "c": 11.809}, "magnetic_order": "ferromagnetic", "vCPU_hours": 0.58, "longest_run": "revPBE+D3 single point with band energies (12 atoms, 256 k-points, bands at 9 k-points, spin-polarised): 55 s on 4 vCPUs (Intel Xeon)"}], "meta-GGAs": [{"method": "r²SCAN", "program": "dft", "values": {"volume": 14.15, "a": 5.38, "c": 11.735}, "magnetic_order": "ferromagnetic", "vCPU_hours": 1.0, "longest_run": "r²SCAN single point (48 atoms, 108 k-points, spin-polarised): 80 s on 16 vCPUs (AMD EPYC)"}, {"method": "r²SCAN+D3", "program": "dft", "caution": "Some of these results are doubtful; see the notes after them.", "values": {"volume": 13.95, "a": 5.358, "c": 11.662}, "magnetic_order": "ferromagnetic", "vCPU_hours": 2.2, "longest_run": "r²SCAN+D3 single point (48 atoms, 108 k-points, spin-polarised): 3.0 min on 16 vCPUs (AMD EPYC)"}, {"method": "r²SCAN+D4", "program": "dft", "values": {"volume": 13.98, "a": 5.361, "c": 11.675}, "magnetic_order": "ferromagnetic", "vCPU_hours": 2.3, "longest_run": "r²SCAN+D4 single point (48 atoms, 108 k-points, spin-polarised): 2.6 min on 16 vCPUs (AMD EPYC)"}, {"method": "r²SCAN+rVV10", "program": "dft", "values": {"volume": 13.86, "a": 5.349, "c": 11.625}, "magnetic_order": "ferromagnetic", "vCPU_hours": 1.1, "longest_run": "r²SCAN+rVV10 single point (48 atoms, 108 k-points, spin-polarised): 57 s on 16 vCPUs (AMD EPYC)"}], "functionals with a Hubbard U": [{"method": "PBE+U", "program": "dft", "values": {"volume": 14.24}, "magnetic_order": "ferromagnetic", "vCPU_hours": 7.5, "longest_run": "PBE+U relaxation (24 atoms, 300 k-points, spin-polarised, 9 steps): 8.4 min on 16 vCPUs (AMD EPYC)"}], "hybrid functionals": [{"method": "B3LYP", "program": "dft", "values": {"volume": 15.26, "a": 5.495, "c": 12.127}, "magnetic_order": "ferromagnetic, undecided", "vCPU_hours": 17, "longest_run": "B3LYP relaxation (24 atoms, 32 k-points, spin-polarised, 6 steps): 29 min on 16 vCPUs (AMD EPYC)"}, {"method": "HSE06", "program": "dft", "values": {"volume": 14.81, "a": 5.447, "c": 11.983}, "magnetic_order": "ferromagnetic, undecided", "vCPU_hours": 5.0, "longest_run": "HSE06 single point (24 atoms, 32 k-points, spin-polarised): 7.7 min on 16 vCPUs (AMD EPYC)"}, {"method": "HSE06+D3", "program": "dft", "caution": "Some of these results are doubtful; see the notes after them.", "values": {"volume": 14.24, "a": 5.383, "c": 11.794}, "magnetic_order": "ferromagnetic, undecided", "vCPU_hours": 13, "longest_run": "HSE06+D3 relaxation (24 atoms, 32 k-points, spin-polarised, 5 steps): 21 min on 16 vCPUs (AMD EPYC)"}, {"method": "HSEsol", "program": "dft", "values": {"volume": 14.13, "a": 5.376, "c": 11.736}, "magnetic_order": "ferromagnetic, undecided", "vCPU_hours": 28, "longest_run": "HSEsol relaxation (24 atoms, 32 k-points, spin-polarised, 5 steps): 33 min on 16 vCPUs (AMD EPYC)"}, {"method": "PBE0", "program": "dft", "values": {"volume": 14.78, "a": 5.443, "c": 11.97}, "magnetic_order": "ferromagnetic, undecided", "vCPU_hours": 5.8, "longest_run": "PBE0 single point (24 atoms, 32 k-points, spin-polarised): 7.8 min on 16 vCPUs (AMD EPYC)"}, {"method": "r²SCAN0", "program": "dft", "values": {"volume": 14.47, "a": 5.41, "c": 11.862}, "magnetic_order": "ferromagnetic, undecided", "vCPU_hours": 17, "longest_run": "r²SCAN0 relaxation (24 atoms, 32 k-points, spin-polarised, 6 steps): 29 min on 16 vCPUs (AMD EPYC)"}, {"method": "r²SCANh", "program": "dft", "values": {"volume": 14.39, "a": 5.4, "c": 11.842}, "magnetic_order": "ferromagnetic", "vCPU_hours": 14, "longest_run": "r²SCANh relaxation (24 atoms, 32 k-points, spin-polarised, 5 steps): 19 min on 16 vCPUs (AMD EPYC)"}]}, "notes_on_the_results": {"notes_on_several_methods": [{"methods": ["PBE+D3", "revPBE+D3", "r²SCAN+D3", "HSE06+D3"], "note": "D3's coefficients change steeply with this crystal's size, which may have given it a false cell, energy, modulus or magnetic order."}]}}